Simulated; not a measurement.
{"formula": "Rb6HgO2", "space_group": "P-31m", "property": "Bader charges", "method": {"name": "r²SCAN+rVV10, with Bader's analysis of the density", "program": "our DFT code", "known_error": "In our tests on over 100 crystals, our DFT code's and VASP's mean charges of an element differed by 0.01 e in the median, and by about 0.3 e at most, in perchlorates, where our DFT code's match a calculation with all the electrons."}, "notes": ["A Bader charge is not an oxidation state: in a salt it's usually smaller, and in an alloy it also counts how the atoms share the space.", "Our own script averages the atoms' charges, and gives any maximum of the density on a bond between two like atoms of a non-metal or metalloid to those atoms.", "Electrons between the atoms, as in an electride, count as an atom's unless the density has a maximum there.", "The values leave out spin–orbit coupling."], "structure": {"cell": {"a": 7.301, "c": 7.963}, "sites": [["Rb", "6k", 0.397, 0, 0.3033], ["Hg", "1a", 0, 0, 0], ["O", "2d", "1/3", "2/3", 0.5]], "relaxed_in": "r²SCAN+rVV10", "starting_structure": "a calculated one from the Alexandria database"}, "values": {"mean_charges_e": {"Rb": 0.66, "Hg": -0.98, "O": -1.48}, "mean_basin_volumes_Å3": {"Rb": 39.1, "Hg": 89.0, "O": 22.1}}, "ground_state": {"method": "r²SCAN+rVV10", "program": "our DFT code", "energy_above_hull_meV_per_atom": 54, "magnetic_order": "none"}, "run_times": {"this_property": ["Our DFT code, r²SCAN+rVV10 single point with Bader charges (9 atoms, 7×7×7 k-mesh): 12 s on 16 vCPUs (Intel Xeon)."]}}